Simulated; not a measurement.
{"formula": "Ca3FeN3", "space_group": "Cmcm", "property": "magnetic ground state among collinear orders", "method": {"name": "r²SCAN", "program": "dft", "known_error": "On insulators without a U in our tests, it told rightly whether a magnet has a net moment or is an antiferromagnet in 124 of 135, missed measured ordered moments by 0.4 μB on average, and gave an order to 9 of 22 that really have none. Its competing phases and elements may have used any of our builds. Put on one zero, their energies agreed within 0.13 meV per atom in nine of ten, but about one magnetic run in fifty ended in another state."}, "notes": ["The moments are spins alone, and a site's is that within a sphere whose radius is about 0.4 of its atom's shortest bond.", "A label such as N1 counts that element's sites, in the structure's order."], "caution": "Some of these results are doubtful; see the notes after them.", "values": {"magnetic_order": "antiferromagnetic", "kind_of_order_is_decided_in_this_method": true, "net_moment_μB_per_formula_unit": 0.0, "site_moments_μB": {"Fe": [2.17, -2.17], "N1": [0.06, -0.06], "N2": [0.12, -0.12]}, "list_of_orders": [{"order": "the ground state's order (spins opposed in all of the Fe–Fe pairs at 4.60 Å, none at 5.08 Å and all at 6.57 Å)", "energy_meV_per_magnetic_atom": -9.1}, {"order": "spins opposed in half of the Fe–Fe pairs at 4.60 Å, half at 5.08 Å and none at 6.57 Å", "energy_meV_per_magnetic_atom": -6.6}, {"order": "spins opposed in half of the Fe–Fe pairs at 4.60 Å, half at 5.08 Å and half at 6.57 Å", "energy_meV_per_magnetic_atom": -4.7}, {"order": "parallel spins", "energy_meV_per_magnetic_atom": 0}]}, "structure": {"cell": {"a": 8.561, "b": 9.966, "c": 4.991}, "sites": [["Ca", "4c", 0, 0.1079, 0.25], ["Ca", "8g", 0.2206, 0.3795, 0.25], ["Fe", "4c", 0, 0.6938, 0.25], ["N", "4c", 0, 0.8744, 0.25], ["N", "8g", 0.1984, 0.6317, 0.25]], "relaxed_in": "r²SCAN", "starting_structure": "a calculated one from the Open Quantum Materials Database"}, "ground_state": {"method": "r²SCAN", "program": "dft", "energy_above_hull_meV_per_atom": 0}, "notes_on_the_results": {"notes": ["By their coarse meshes of k-points, the list's energies can be several meV off.", "Spins are opposed in all of the Fe–Fe pairs at 4.60 Å and in none at 4.99 Å. The spins form alternating (101) layers, 2.2 Å apart.", "This is the lowest state found from 15 collinear starts. The list's distances and energies, per Fe, are from rougher runs with fewer k-points, on the structure relaxed from parallel spins. With the full k-points, and relaxed only where that promised a gain, this state lies 9.1 meV per Fe below parallel spins. Relaxing this order promised next to no gain, so its structure is the one to which the parallel start relaxed. The list leaves out further states, from +0.8 up.", "Without a U, the gap in r²SCAN of a compound with moments on an open d shell can be several times too narrow."]}}